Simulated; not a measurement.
{"formula": "NiPd2Zn5", "space_group": "I4/mmm", "property": "orbital make-up of the electronic states", "method": {"name": "r²SCAN, with Löwdin's projections of the states", "program": "our DFT code", "known_error": "In our tests on 61 crystals, our DFT code and VASP agreed within 0.05 eV on a centre and 1 point on a share nine times in ten, but another choice of orbitals often changes a share by 10 to 60% of itself, and typically moves a centre by 0.1 eV, or by 0.3 for an early metal's d and 0.7 for a metal's p."}, "notes": ["Our DFT code projects the states on free atoms' orbitals, made orthogonal by Löwdin's method, and our own script averages over energy, so counts and shares are approximate.", "A shell's centre is the mean energy of the middle 80% of its filled states, over all its element's atoms, and its marks are the means around their 10% and 90% points. Its count includes its share of the bonds, so a formally empty shell has one too.", "In our tests against measurement (in arXiv:1505.05245 and arXiv:2007.11150), r²SCAN put the d states of Zn and Cd 1.6 to 3.2 eV too high.", "Energies are from the Fermi level, and states are counted down to −12 eV, or −17 for Zn 3d. A shell may have gaps between its marks, so its centre is a mean and needn't be a level. Weight in a distant band can pull a mark far out, and the centre too.", "Densities of states are of both spins, and are converged to about 5%, except beside narrow peaks and in dips. Those at the Fermi level are averaged over about 0.1 eV, so beside a steep edge they take in its tail."], "caution": "Some of these results are doubtful; see the notes after them.", "values": {"filled_shells": {"Ni 3d": {"electrons_per_atom": 9.1, "centre_eV": -1.64, "lower_mark_eV": -3.0, "upper_mark_eV": -0.8}, "Pd 4d": {"electrons_per_atom": 9.6, "centre_eV": -3.36, "lower_mark_eV": -5.6, "upper_mark_eV": -1.9}, "Zn 3d": {"electrons_per_atom": 10.0, "centre_eV": -7.67, "lower_mark_eV": -8.4, "upper_mark_eV": -7.0}}, "states_at_the_fermi_level_per_eV_per_atom": 0.36, "mean_states_per_eV_per_atom_in_ranges_from_the_fermi_level": {"−1.5 to 0 eV": 0.64, "−0.3 to 0 eV": 0.39, "0 to 0.3 eV": 0.33, "0 to 1.5 eV": 0.27}, "shares_at_the_fermi_level_percent": {"Ni 3d": 22, "Pd 4d": 16, "Zn 3d": 1, "the rest": 61}, "states_at_the_fermi_level_per_eV_per_atom_of_its_element": {"Ni 3d": 0.63, "Pd 4d": 0.24, "Zn 3d": 0.008}}, "structure": {"cell": {"a": 4.276, "c": 11.651}, "sites": [["Ni", "2a", 0, 0, 0], ["Pd", "4e", 0, 0, 0.2495], ["Zn", "2b", 0, 0, 0.5], ["Zn", "8g", 0, 0.5, 0.12]], "relaxed_in": "r²SCAN", "starting_structure": "a calculated one from the Alexandria database"}, "ground_state": {"method": "r²SCAN", "program": "our DFT code", "energy_above_hull_meV_per_atom": 62, "magnetic_order": "none"}, "notes_on_the_results": {"notes": ["Within 1.5 eV of the Fermi level the density of states, per eV and atom and averaged over about 0.1 eV, is highest (1.92) at −1.45 eV. It stays above half of that from −1.63 to −1.27 eV, which reaches beyond those 1.5 eV. Within 1.5 eV of the Fermi level it is lowest (0.21) at the upper end of that range.", "The rest of the states lies in shells that aren't named, such as most elements' outer s, or in no orbital, as between the atoms. At the Fermi level it is so large that the named shells are a poor description. Most metals' empty p shells aren't projected on, so their neighbours' counts and shares take in part of that weight.", "The remaining notes are on the crystal's structure and ground state.", "The crystal's relaxation moved far from the starting structure."]}, "run_times": {"this_property": ["Our DFT code, r²SCAN single point with density of states (8 atoms, 9×9×9 k-mesh, 16×16×16 k-mesh for the density of states): 23 s on 16 vCPUs (Intel Xeon)."]}}